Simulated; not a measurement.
{"formula": "Cu2InGaTe4", "space_group": "I-4", "property": "phonon spectrum", "method": {"name": "harmonic phonons by finite displacements in r²SCAN+rVV10", "program": "The DFT code for the forces and phonopy 4.13 for the interpolation, with our own scripts for the force constants and sums", "known_error": "In our tests of r²SCAN on insulators without moments, the highest optical frequency at Γ, without any longitudinal shift, was typically 1.3% from the measured one (91 crystals) and the entropy at 298 K 1.2% (62), with nine in ten within about 6 and 4%, but one soft polar mode was 30% too low."}, "notes": ["The force constants are from frozen waves at 4 distinct wavevectors, on a superlattice that is at least 12 Å across.", "The LO–TO splitting is from Born charges and ε∞ found by perturbation theory with r²SCAN.", "The optical frequencies at Γ are without the shift of the longitudinal modes.", "The sums over the modes are given whether or not the crystal survives to each temperature, and leave out anharmonicity and thermal expansion.", "An instability between the calculated wavevectors could be missed, as could a weak one to a uniform strain.", "The Debye temperature is that of a Debye spectrum with the same mean frequency, and can lie far from the usual one, which rests on the sound waves.", "The dispersion's lines are in the reciprocal axes of the conventional cell, and run from Γ up to the wave that doubles the primitive cell. A point with * is interpolated, which is least sure for the lowest branches, and can make a real mode imaginary. At ζ = 0 the longitudinal modes have their shift for that direction.", "Wavevectors q are in the reciprocal axes of the conventional cell.", "The values leave out spin–orbit coupling.", "The remaining notes are on the crystal's structure and ground state.", "r²SCAN+rVV10 puts Cu's and Ag's filled d levels too high, so such a compound's gap is typically 0.6 to 1.1 eV too narrow, and can close.", "With spin–orbit coupling a gap in r²SCAN+rVV10 is usually too narrow, so it needn't be nearer the real one than the gap without."], "structure": {"cell": {"a": 6.096, "c": 12.202}, "sites": [["Cu", "2a", 0, 0, 0], ["Cu", "2c", 0, 0.5, 0.25], ["In", "2b", 0, 0, 0.5], ["Ga", "2d", 0, 0.5, 0.75], ["Te", "8g", 0.2273, 0.2377, 0.1299]], "relaxed_in": "r²SCAN+rVV10", "starting_structure": "a calculated one from the Materials Project"}, "values": {"has_imaginary_modes": false, "highest_frequency_cm-1": 208, "optical_frequencies_at_gamma_cm-1": [53, 53, 67, 70, 70, 77, 131, 135, 143, 143, 146, 155, 169, 169, 170, 174, 174, 184, 198, 199, 199], "highest_longitudinal_frequency_at_gamma_cm-1": 207, "frequencies_at_zone_boundary_cm-1": {"q = (1/2, 1/2, 0)": [38, 40, 40, 42, 47, 48, 69, 70, 111, 111, 130, 134, 152, 154, 162, 163, 170, 174, 174, 176, 183, 200, 201, 205], "q = (0, 0, 1)": [42, 42, 49, 49, 53, 53, 54, 60, 90, 92, 142, 149, 149, 149, 164, 169, 169, 174, 174, 179, 180, 204, 204, 204], "q = (1/2, 0, 1/2)": [46, 46, 53, 56, 59, 62, 74, 75, 94, 99, 124, 128, 148, 152, 161, 167, 170, 172, 175, 181, 183, 191, 205, 208]}, "dispersion_cm-1": {"(ζ, 0, 0)": {"ζ = 0": [0, 0, 0, 53, 53, 67, 70, 70, 77, 131, 135, 143, 143, 146, 155, 169, 170, 170, 174, 178, 184, 198, 199, 207], "ζ = 1/4*": [26, 31, 46, 56, 58, 62, 65, 72, 77, 123, 129, 139, 148, 149, 153, 168, 170, 172, 173, 180, 184, 194, 202, 207], "ζ = 1/2*": [45, 47, 50, 52, 65, 67, 71, 72, 89, 108, 115, 133, 145, 155, 160, 167, 170, 171, 175, 181, 183, 191, 205, 207], "ζ = 3/4*": [47, 47, 51, 53, 56, 59, 60, 65, 94, 98, 124, 139, 147, 157, 163, 169, 170, 173, 177, 178, 180, 197, 205, 206], "ζ = 1": [42, 42, 49, 49, 53, 53, 54, 60, 90, 92, 142, 149, 149, 149, 164, 169, 169, 174, 174, 179, 180, 204, 204, 204]}, "(ζ, ζ, 0)": {"ζ = 0": [0, 0, 0, 53, 53, 67, 70, 70, 77, 131, 135, 143, 143, 146, 155, 169, 170, 170, 174, 178, 184, 198, 199, 207], "ζ = 1/8*": [16, 21, 36, 53, 58, 63, 66, 72, 77, 127, 132, 141, 146, 148, 153, 168, 170, 171, 174, 178, 184, 196, 200, 207], "ζ = 1/4*": [30, 41, 51, 51, 57, 65, 67, 70, 73, 124, 130, 135, 149, 152, 153, 168, 170, 173, 175, 177, 185, 194, 202, 206], "ζ = 3/8*": [39, 42, 43, 49, 53, 53, 60, 74, 93, 124, 128, 133, 150, 154, 158, 167, 169, 173, 175, 176, 183, 197, 203, 205], "ζ = 1/2": [38, 40, 40, 42, 47, 48, 69, 70, 111, 111, 130, 134, 152, 154, 162, 163, 170, 174, 174, 176, 183, 200, 201, 205]}, "(0, 0, ζ)": {"ζ = 0": [0, 0, 0, 53, 53, 69, 70, 70, 77, 131, 135, 143, 143, 146, 155, 169, 169, 174, 174, 176, 186, 199, 199, 205], "ζ = 1/4*": [13, 13, 24, 53, 53, 67, 68, 68, 74, 133, 137, 139, 144, 144, 159, 169, 169, 174, 174, 176, 185, 200, 200, 205], "ζ = 1/2*": [26, 26, 48, 52, 52, 62, 62, 62, 68, 125, 136, 142, 146, 146, 163, 169, 169, 174, 174, 178, 183, 202, 202, 204], "ζ = 3/4*": [37, 37, 50, 50, 56, 57, 57, 62, 71, 109, 140, 147, 148, 148, 164, 169, 169, 174, 174, 179, 181, 203, 203, 204], "ζ = 1": [42, 42, 49, 49, 53, 53, 54, 60, 90, 92, 142, 149, 149, 149, 164, 169, 169, 174, 174, 179, 180, 204, 204, 204]}}, "density_of_states": {"bin_width_cm-1": 20, "percent_of_modes": [0, 3, 19, 12, 2, 4, 9, 11, 22, 9, 8]}, "mean_frequency_cm-1": 125, "mean_frequency_by_element_cm-1": {"Cu": 126, "In": 118, "Ga": 159, "Te": 118}, "debye_temperature_of_the_mean_frequency_K": 240, "widest_gap_cm-1": 0, "zero_point_energy_meV_per_atom": 23.3, "vibrational_free_energy_meV_per_atom": {"50 K": 22, "100 K": 16, "200 K": -10, "298 K": -48, "600 K": -207, "1000 K": -479}, "vibrational_entropy_J_per_K_mol_atoms": {"50 K": 7.0, "100 K": 17.3, "200 K": 32.0, "298 K": 41.4, "600 K": 58.5, "1000 K": 71.2}, "isochoric_heat_capacity_J_per_K_mol_atoms": {"50 K": 10.7, "100 K": 18.7, "200 K": 23.0, "298 K": 24.1, "600 K": 24.7, "1000 K": 24.9}, "isochoric_specific_heat_at_298_K_J_per_g_K": 0.234, "mean_on_site_force_constant_N_per_m": {"Cu": 69, "In": 119, "Ga": 120, "Te": 128}, "rms_displacement_along_one_axis_at_298_K_Å": {"Cu": 0.13, "In": 0.116, "Ga": 0.112, "Te": 0.106}, "rms_displacement_along_one_axis_at_0_K_Å": {"Cu": 0.052, "In": 0.042, "Ga": 0.046, "Te": 0.039}, "rms_displacement_by_axis_at_298_K_Å": {"Cu": {"c": 0.127, "perpendicular to c": 0.131}, "In": {"c": 0.116, "perpendicular to c": 0.116}, "Ga": {"c": 0.111, "perpendicular to c": 0.112}, "Te": {"c": 0.106, "perpendicular to c": 0.106}}}, "ground_state": {"method": "r²SCAN+rVV10", "program": "dft", "energy_above_hull_meV_per_atom": 4, "magnetic_order": "none"}, "notes_on_the_results": {"notes": ["The zone's boundary is listed only where a wave doubles the cell. The softest mode there has 56% of its kinetic energy on Te, 22% on In and 17% on Cu.", "The spectrum has no gap wider than 6 cm⁻¹."]}, "run_times": {"this_property": ["r²SCAN+rVV10 single point (8 atoms, 256 k-points): 40 s on 4 vCPUs (AMD EPYC).", "r²SCAN+rVV10 single point, 58 runs: from 16 s (8 atoms, 256 k-points) to 64 s (16 atoms, 128 k-points) on 16 vCPUs, summing to 38 min.", "r²SCAN DFPT permittivity and Born charges with their ground state (8 atoms, 200 k-points, further k-points of its own for the field's response): 10 s on one H100 GPU.", "phonopy, phonon spectrum and thermal properties from given force constants (8 atoms): 3 s on 4 vCPUs (AMD EPYC).", "phonopy, phonon density of states from given force constants (8 atoms): 2 s on 4 vCPUs (AMD EPYC).", "phonopy, phonon dispersion from given force constants (8 atoms): 2 s on 4 vCPUs (AMD EPYC).", "Together these used 10 vCPU-hours and 10 s of an H100."]}}